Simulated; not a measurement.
{"series": "on β-Si₃N₄(0001) with 6.0 NH₂ and 6.0 NH per nm²: first SiH₂L₂ binds at N–H and loses L as HL; and in this step an H atom takes the grafted group's L, as HL", "what_changes": "the ligand L", "about": "These values are gathered from the members' own records, and the series may have further members that aren't given here. A pair of members is compared in the methods that have both. The methods disagree on it if two put it in opposite orders, each by more than any stated margin, and it's otherwise too close to tell if one is within that margin. Signs are counted likewise. A percentage is null where the mean size is within the margin. Agreement between methods doesn't show that they're right.", "quantities": [{"quantity": "the adsorption energy, in eV", "methods_and_checks": ["Plane-wave PAW DFT on slabs in VASP 6.6.1, with no zero-point terms. A learned potential proposed the structures, r²SCAN+rVV10 converged them, and any other method is a single point on those. This sort of step hasn't been checked against measurements. Where 17 of our saddles' energies from the gas were set against experiments, mostly for small molecules on silicon and metals, r²SCAN+rVV10 was off by 0.38 eV on average (70% of their mean size), and too low in 16. On the same structures the error was 0.30 eV (55%) in rev-vdW-DF2, 0.28 eV (51%) in RPBE. These checks, and any counts of repeated searches, are from calculations in our DFT code, another code. On our DFT code's structures for 81 cases, VASP's barriers and energies differed from that code's by a mean 0.016 eV in r²SCAN+rVV10 (1.4% of their mean size), by 0.009 eV or less in HSE06-D3(BJ) and RPBE (under 1%), and by 0.031 eV in rev-vdW-DF2 (3%). In the 38 quickest of 64 cases that were repeated whole, r²SCAN+rVV10's values differed by a median 0.013 eV (1%). But three of those searches ended with another path or site, and had values up to fourfold, or 1.5 eV, apart. RPBE has no dispersion term, so can put a state that dispersion binds, as it does a large adsorbed molecule, far too high. The methods' agreement is therefore also counted without it. A value “on a cluster” is a hybrid's on the slab, corrected to the named method on a cluster that is cut from it, and so isn't independent of that hybrid's."], "members": [{"member": "I", "note": "Its own record lists a doubt. Its radical was aimed by rule, with no wider search.", "r²SCAN+rVV10": -0.17, "CCSD(T) on a cluster": -0.05, "HSE06-D3(BJ)": -0.06, "rev-vdW-DF2": -0.16, "RPBE": 0.12, "ωB97M-V on a cluster": -0.03}, {"member": "NHtBu", "note": "Its own record lists a doubt. Its radical was aimed by rule.", "r²SCAN+rVV10": -0.14, "CCSD(T) on a cluster": 0.03, "HSE06-D3(BJ)": 0.0, "rev-vdW-DF2": -0.15, "RPBE": 0.11, "ωB97M-V on a cluster": 0.05}], "agreement": {"margin": 0.03, "all methods but CCSD(T) on a cluster and RPBE and ωB97M-V on a cluster": {"on_each_member's_sign": {"agree": 1, "disagree": 0, "too_close_to_tell": 1}, "on_each_pair's_order": {"agree": 0, "disagree": 0, "too_close_to_tell": 1}}, "all methods": {"on_each_member's_sign": {"agree": 0, "disagree": 2}, "on_each_pair's_order": {"agree": 0, "disagree": 0, "too_close_to_tell": 1}}, "HSE06-D3(BJ) against r²SCAN+rVV10": {"on_each_member's_sign": {"agree": 1, "disagree": 0, "too_close_to_tell": 1}, "on_each_pair's_order": {"agree": 0, "disagree": 0, "too_close_to_tell": 1}, "mean_difference": 0.125, "mean_absolute_difference_as_percent_of_the_mean_size": 80.6, "mean_absolute_difference_in_changes_between_members_as_percent_of_their_mean_size": null}, "rev-vdW-DF2 against r²SCAN+rVV10": {"on_each_member's_sign": {"agree": 2, "disagree": 0}, "on_each_pair's_order": {"agree": 0, "disagree": 0, "too_close_to_tell": 1}, "mean_difference": 0.0, "mean_absolute_difference_as_percent_of_the_mean_size": 6.5, "mean_absolute_difference_in_changes_between_members_as_percent_of_their_mean_size": null}, "CCSD(T) on a cluster against r²SCAN+rVV10": {"on_each_member's_sign": {"agree": 1, "disagree": 0, "too_close_to_tell": 1}, "on_each_pair's_order": {"agree": 0, "disagree": 0, "too_close_to_tell": 1}, "mean_difference": 0.145, "mean_absolute_difference_as_percent_of_the_mean_size": 93.5, "mean_absolute_difference_in_changes_between_members_as_percent_of_their_mean_size": null}, "RPBE against r²SCAN+rVV10": {"on_each_member's_sign": {"agree": 0, "disagree": 2}, "on_each_pair's_order": {"agree": 0, "disagree": 0, "too_close_to_tell": 1}, "mean_difference": 0.27, "mean_absolute_difference_as_percent_of_the_mean_size": 174.2, "mean_absolute_difference_in_changes_between_members_as_percent_of_their_mean_size": null}, "ωB97M-V on a cluster against r²SCAN+rVV10": {"on_each_member's_sign": {"agree": 0, "disagree": 1, "too_close_to_tell": 1}, "on_each_pair's_order": {"agree": 0, "disagree": 0, "too_close_to_tell": 1}, "mean_difference": 0.165, "mean_absolute_difference_as_percent_of_the_mean_size": 106.5, "mean_absolute_difference_in_changes_between_members_as_percent_of_their_mean_size": null}}}, {"quantity": "the reaction energy, in eV", "methods_and_checks": ["Plane-wave PAW DFT on slabs in VASP 6.6.1, with no zero-point terms. A learned potential proposed the structures, r²SCAN+rVV10 converged them, and any other method is a single point on those. This sort of step hasn't been checked against measurements. Where 17 of our saddles' energies from the gas were set against experiments, mostly for small molecules on silicon and metals, r²SCAN+rVV10 was off by 0.38 eV on average (70% of their mean size), and too low in 16. On the same structures the error was 0.30 eV (55%) in rev-vdW-DF2, 0.28 eV (51%) in RPBE. These checks, and any counts of repeated searches, are from calculations in our DFT code, another code. On our DFT code's structures for 81 cases, VASP's barriers and energies differed from that code's by a mean 0.016 eV in r²SCAN+rVV10 (1.4% of their mean size), by 0.009 eV or less in HSE06-D3(BJ) and RPBE (under 1%), and by 0.031 eV in rev-vdW-DF2 (3%). In the 38 quickest of 64 cases that were repeated whole, r²SCAN+rVV10's values differed by a median 0.013 eV (1%). But three of those searches ended with another path or site, and had values up to fourfold, or 1.5 eV, apart. RPBE has no dispersion term, so can put a state that dispersion binds, as it does a large adsorbed molecule, far too high. The methods' agreement is therefore also counted without it. A value “on a cluster” is a hybrid's on the slab, corrected to the named method on a cluster that is cut from it, and so isn't independent of that hybrid's."], "members": [{"member": "I", "note": "Its own record lists a doubt. Its radical was aimed by rule, with no wider search.", "r²SCAN+rVV10": 0.27, "CCSD(T) on a cluster": 0.35, "HSE06-D3(BJ)": 0.41, "rev-vdW-DF2": 0.13, "RPBE": -0.08, "ωB97M-V on a cluster": 0.42}, {"member": "NHtBu", "note": "Its own record lists a doubt. Its radical was aimed by rule.", "r²SCAN+rVV10": -0.11, "CCSD(T) on a cluster": 0.0, "HSE06-D3(BJ)": -0.07, "rev-vdW-DF2": -0.28, "RPBE": -0.92, "ωB97M-V on a cluster": 0.04}], "agreement": {"margin": 0.03, "all methods but CCSD(T) on a cluster and RPBE and ωB97M-V on a cluster": {"on_each_member's_sign": {"agree": 2, "disagree": 0}, "on_each_pair's_order": {"agree": 1, "disagree": 0}}, "all methods": {"on_each_member's_sign": {"agree": 0, "disagree": 2}, "on_each_pair's_order": {"agree": 1, "disagree": 0}}, "HSE06-D3(BJ) against r²SCAN+rVV10": {"on_each_member's_sign": {"agree": 2, "disagree": 0}, "on_each_pair's_order": {"agree": 1, "disagree": 0}, "mean_difference": 0.09, "mean_absolute_difference_as_percent_of_the_mean_size": 47.4, "mean_absolute_difference_in_changes_between_members_as_percent_of_their_mean_size": 26.3}, "rev-vdW-DF2 against r²SCAN+rVV10": {"on_each_member's_sign": {"agree": 2, "disagree": 0}, "on_each_pair's_order": {"agree": 1, "disagree": 0}, "mean_difference": -0.155, "mean_absolute_difference_as_percent_of_the_mean_size": 81.6, "mean_absolute_difference_in_changes_between_members_as_percent_of_their_mean_size": 7.9}, "CCSD(T) on a cluster against r²SCAN+rVV10": {"on_each_member's_sign": {"agree": 1, "disagree": 0, "too_close_to_tell": 1}, "on_each_pair's_order": {"agree": 1, "disagree": 0}, "mean_difference": 0.095, "mean_absolute_difference_as_percent_of_the_mean_size": 50.0, "mean_absolute_difference_in_changes_between_members_as_percent_of_their_mean_size": 7.9}, "RPBE against r²SCAN+rVV10": {"on_each_member's_sign": {"agree": 1, "disagree": 1}, "on_each_pair's_order": {"agree": 1, "disagree": 0}, "mean_difference": -0.58, "mean_absolute_difference_as_percent_of_the_mean_size": 305.3, "mean_absolute_difference_in_changes_between_members_as_percent_of_their_mean_size": 121.1}, "ωB97M-V on a cluster against r²SCAN+rVV10": {"on_each_member's_sign": {"agree": 1, "disagree": 1}, "on_each_pair's_order": {"agree": 1, "disagree": 0}, "mean_difference": 0.15, "mean_absolute_difference_as_percent_of_the_mean_size": 78.9, "mean_absolute_difference_in_changes_between_members_as_percent_of_their_mean_size": 0.0}}}]}